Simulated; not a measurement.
{"formula": "BiRhTeO6", "space_group": "P-31c", "property": "Seebeck coefficient against doping and temperature", "of": {"carriers": "holes"}, "method": {"name": "Boltzmann equation at a constant relaxation time, on HSE06's bands with spin–orbit coupling, as our own script fitted them to its levels and r²SCAN's", "program": "The DFT code and BoltzTraP2 26.3.1", "known_error": "In our only tests with gaps over 1 eV in r²SCAN, on three oxides and TiCoSb, whose gaps reach 2.2 eV, it fell short of all 14 measured coefficients, typically by a third."}, "notes": ["BoltzTraP2 interpolated the bands from 111 k-points that symmetry leaves distinct, and misses further points near the edges by about 1 meV.", "Each mass is that of one parabolic band with as many holes and the same conductivity or Seebeck coefficient.", "The values without an axis are for grains of all orientations side by side.", "While one sign of carrier conducts, the coefficient depends on how the relaxation time changes with energy, and not on its length. The second set of values has scattering in proportion to the density of states, which in doped crystals missed measurements by more, nearly always falling short, and sometimes had the wrong sign.", "The highest power factor is sought among the dopings of 10¹⁷ to 10²¹ per cm³ that give the coefficient the carriers' own sign, and leave the Fermi level within 0.5 eV of the gap.", "Doping only moves the Fermi level in the static crystal's bands, which is crude at 10²¹ per cm³. Phonon drag and polarons are left out, and whether the crystal can be so doped or so heated isn't calculated.", "The remaining notes are on the crystal's structure and ground state.", "In our tests on compounds of Rh, Ir, Pd, Pt or Au with oxygen or a halogen, the gap in r²SCAN was typically 30 to 50% narrower than HSE06's, which may itself be too wide.", "With spin–orbit coupling a gap in r²SCAN is usually too narrow, so it needn't be nearer the real one than the gap without."], "structure": {"cell": {"a": 5.24, "c": 9.946}, "sites": [["Bi", "2b", 0, 0, 0], ["Rh", "2c", "1/3", "2/3", 0.25], ["Te", "2d", "2/3", "1/3", 0.25], ["O", "12i", 0.012, 0.3706, 0.6414]], "relaxed_in": "r²SCAN", "starting_structure": "a calculated one from the Alexandria database"}, "values": {"net_doping_per_cm3": [1e+18, 1e+19, 1e+20, 1e+21], "seebeck_coefficient_microvolt_per_K": {"300 K": [646, 448, 253, 86], "600 K": [719, 521, 323, 131], "900 K": [756, 558, 360, 164]}, "seebeck_coefficient_with_scattering_by_density_of_states_microvolt_per_K": {"300 K": [591, 394, 203, 53], "600 K": [675, 477, 281, 100], "900 K": [719, 521, 324, 132]}, "seebeck_coefficient_by_axis_microvolt_per_K": {"a": {"300 K": [651, 453, 260, 99], "600 K": [737, 538, 341, 153], "900 K": [778, 580, 382, 187]}, "c": {"300 K": [640, 442, 247, 72], "600 K": [698, 500, 302, 100], "900 K": [725, 526, 327, 124]}}, "conductivity_over_relaxation_time_1e18_per_ohm_m_s": {"300 K": [0.015, 0.15, 1.5, 14], "600 K": [0.013, 0.13, 1.3, 12], "900 K": [0.011, 0.11, 1.1, 9.4]}, "conductivity_over_relaxation_time_by_axis_1e18_per_ohm_m_s": {"a": {"300 K": [0.011, 0.11, 1.1, 11], "600 K": [0.011, 0.11, 1.1, 10], "900 K": [0.0096, 0.096, 0.96, 9.0]}, "c": {"300 K": [0.023, 0.23, 2.3, 19], "600 K": [0.018, 0.18, 1.8, 14], "900 K": [0.013, 0.13, 1.3, 10]}}, "fermi_level_below_the_valence_band_top_eV": {"300 K": [-0.13, -0.07, 0.0, 0.1], "600 K": [-0.32, -0.2, -0.07, 0.08], "900 K": [-0.52, -0.35, -0.16, 0.04]}, "conductivity_mass_in_electron_masses": {"300 K": [1.9, 1.9, 1.9, 2.0], "600 K": [2.1, 2.1, 2.2, 2.4], "900 K": [2.6, 2.6, 2.7, 3.0]}, "seebeck_mass_in_electron_masses": {"300 K": [3.2, 3.2, 3.2, 3.0], "600 K": [2.9, 2.9, 2.8, 2.5], "900 K": [2.6, 2.6, 2.5, 2.3]}, "highest_power_factor_over_relaxation_time_1e10_W_per_m_K2_s": {"300 K": 13, "600 K": 22, "900 K": 26}, "doping_at_that_power_factor_per_cm3": {"300 K": 4e+20, "600 K": 6e+20, "900 K": 8e+20}, "seebeck_coefficient_at_that_power_factor_microvolt_per_K": {"300 K": 147, "600 K": 178, "900 K": 187}, "gap_of_these_bands_eV": 2.36}, "ground_state": {"method": "r²SCAN", "program": "dft", "energy_above_hull_meV_per_atom": 0, "magnetic_order": "none"}, "notes_on_the_results": {"notes": ["The bands are r²SCAN's, corrected by a fit to HSE06's own levels at 38 k-points. Near the edges the fit misses a point that is left out of it by about 7 meV, on average.", "The bands have a gap of 2.36 eV, against a gap of 1.22 eV in r²SCAN with spin–orbit coupling.", "Within 0.3 eV of their top, the valence bands have maxima at a point near k = (0.67, −0.33, 0.22) (2 valleys). Here k is in the reciprocal axes of the conventional cell. Valleys with a barrier of under 15 meV between them count as one."]}, "run_times": {"this_property": ["r²SCAN+SOC single point with band energies, 6 runs (18 atoms, 48 k-points): from 9 s (bands at 3 k-points) to 34 s (bands at 53 k-points) on 16 vCPUs, summing to 1.7 min.", "Gaussian-process model of a hybrid's correction to the bands, 3 runs: 1 s each on 4 vCPUs (Intel Xeon), summing to 3 s.", "HSE06+SOC single point with band energies, 5 runs (18 atoms, 32 k-points, bands at 6 k-points, light settings): 97 s to 2.5 min each on 32 vCPUs, summing to 9.9 min.", "BoltzTraP2, band interpolation and Boltzmann transport (18 atoms, 8 bands, 111 irreducible k-points): 5 s on 4 vCPUs (Intel Xeon).", "BoltzTraP2, band interpolation and search for valleys (18 atoms, 8 bands, 111 irreducible k-points): 2 s on 4 vCPUs (Intel Xeon).", "Together these used 5.8 vCPU-hours."]}}